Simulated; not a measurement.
{"material": "amorphous Ti₀.₆Y₀.₄O₁.₈ on monolayer WS₂", "family": "amorphous insulators on monolayer channels", "design": {"channel": "WS2", "host": "Ti", "guest": "Y", "share": 0.4, "nitrogen": 0}, "what": "one periodic stack of amorphous Ti₀.₆Y₀.₄O₁.₈ and monolayer WS₂, with two interfaces", "formula": "Ti24W12Y16H8O76S24", "method": "A stack is periodic, with one perfect trigonal prismatic sheet of 12 formula units between the two faces of a film of the insulator. The film was melted and quenched alone by the learned potential PET-MAD, with every mass set to 25 u, and four hydrogens on each face, which extra anions balance (two H₂O in an oxide). Restraints kept it within 21 Å, the anions apart, and each hydrogen on an anion near its face. That potential, with D3's dispersion, laid the sheet on the film and set the stack's height. Then r²SCAN+rVV10 relaxed its atoms for up to about eight steps at Γ, and r²SCAN at one other k-point lined up the sheet and the film's middle by the potentials at their atoms. The insulator's edges are medians over 6 cells of the glass alone, which PET-MAD quenched and r²SCAN relaxed. They are from PBE0 with 1/ε∞ of exact exchange, in one snapshot of PET-MAD's zero-point and 300 K vibrations. The sheet is cut from the 2H crystal, as r²SCAN+rVV10 relaxes that. Its edges are the free sheet's in HSE06, each moved as spin–orbit coupling moves r²SCAN's. The code is our DFT code, but for the crystal, the spin–orbit shifts and the glass's ε∞, which are VASP's.", "check_against_measurements": {"summary": "This method failed its check, against 20 barriers for holes by photoemission on MoS₂ and WS₂ of one or more layers. A change of insulator was 1.31 eV off (root mean square), where 0.5 was allowed and predicting no change gives 1.28. The values were 1.0 eV off, and the worst, one each of TiO₂ and ZnO, 2.5 eV. Three changes of channel on silica were 0.95 eV off, against 0.57. Six conduction edges by internal photoemission were from 0.4 eV too low to 1.4 eV too high. These figures are from before hydrogen was tethered to the anions in the melt. The channel's gap, which the barrier for electrons subtracts, is unchecked, as are the density, the permittivity and the bonds.", "properties": {}}, "caveats": ["The barriers rest on the dipoles of the film's faces, which the potential and the assumed amount of hydrogen set, and the standard errors leave that out. The potential feels no long-range field, and nothing keeps a film unpolarised. So a stack's barriers are for the film's middle, between faces whose own can differ by 2 eV. An insulator that is grown on a sheet may meet it quite differently, and its screening of the sheet's gap isn't included.", "A stack has a gap if r²SCAN gives it over 0.3 eV at its one k-point. The others are averaged in, and the mean is unsound if they are the majority.", "By our own rule, a cell is partly crystallised if its cations' strongest Bragg peak is over half a perfect crystal's. Glassy ones have 0.15 to 0.4 of it, and some lie between.", "The hybrid's gaps of these glasses can miss those of real films by about 2 eV either way. Silica's is 9.9 eV against a measured 8.9 (Afanas'ev and Stesmans, 2000).", "The quick quench leaves defects in some films, such as molecules of water, or silicon with under four anions."], "this_stack": {"electron_barrier_ev": 1.162, "hole_barrier_ev": 1.835, "r2scan_gap_at_one_k_point_ev": 2.5}, "mean_of_all_stacks": {"electron_barrier_ev": 1.082, "hole_barrier_ev": 1.915, "percent_with_a_gap": 100.0}, "partly_crystallised": false, "strongest_bragg_peak_of_the_cations": 0.248, "closest_pair_across_without_hydrogen": {"atoms": "S–O", "angstrom": 3.03}, "hydrogens_on_no_anion": 0, "oxygens_with_two_or_more_hydrogens": 0, "quench_ps": 15.0, "structure_from_learned_potential": {"lattice_angstrom": [[10.97, 0.0, 0.0], [-5.485, 9.5, 0.0], [0.0, 0.0, 25.433]], "sites_fractional": [["W", 0.1625, 0.6582, 0.0602], ["S", 0.8291, 0.3252, 0.999], ["S", 0.8289, 0.3247, 0.122], ["W", 0.3286, 0.9913, 0.0602], ["S", 0.995, 0.6579, 0.999], ["S", 0.9958, 0.659, 0.1212], ["W", 0.1623, 0.1582, 0.0602], ["S", 0.8284, 0.8242, 0.9984], ["S", 0.8277, 0.8253, 0.1207], ["W", 0.3281, 0.4909, 0.0604], ["S", 0.9962, 0.1587, 0.9987], ["S", 0.9954, 0.1578, 0.1215], ["W", 0.4953, 0.8254, 0.0603], ["S", 0.1622, 0.4915, 0.9988], ["S", 0.1622, 0.4918, 0.1218], ["W", 0.4955, 0.3248, 0.0606], ["S", 0.1621, 0.9915, 0.9987], ["S", 0.1619, 0.9916, 0.1214], ["W", 0.6621, 0.6581, 0.0601], ["S", 0.3296, 0.3251, 0.999], ["S", 0.3289, 0.3249, 0.1218], ["W", 0.8287, 0.9917, 0.0598], ["S", 0.4947, 0.6581, 0.9993], ["S", 0.4958, 0.6585, 0.1214], ["W", 0.6625, 0.1582, 0.0603], ["S", 0.3286, 0.8248, 0.9988], ["S", 0.3286, 0.8252, 0.1216], ["W", 0.8287, 0.491, 0.0606], ["S", 0.4958, 0.1588, 0.9989], ["S", 0.4954, 0.1582, 0.1217], ["W", 0.9952, 0.8253, 0.0599], ["S", 0.6622, 0.4905, 0.9996], ["S", 0.6622, 0.4926, 0.1218], ["W", 0.9956, 0.325, 0.0603], ["S", 0.6619, 0.9916, 0.9987], ["S", 0.6625, 0.9916, 0.1215], ["O", 0.6366, 0.2663, 0.3834], ["O", 0.2009, 0.9774, 0.721], ["O", 0.3778, 0.245, 0.7736], ["Ti", 0.3125, 0.1757, 0.7003], ["Y", 0.2406, 0.3485, 0.7904], ["Ti", 0.4793, 0.1753, 0.4291], ["Ti", 0.9979, 0.3507, 0.4308], ["O", 0.5221, 0.1802, 0.5955], ["O", 0.2218, 0.8309, 0.4508], ["Ti", 0.2948, 0.0653, 0.5624], ["O", 0.3389, 0.6788, 0.6209], ["O", 0.9446, 0.6858, 0.5074], ["O", 0.3589, 0.2645, 0.5394], ["Y", 0.1485, 0.5811, 0.3413], ["O", 0.0181, 0.2378, 0.6108], ["Y", 0.5902, 0.044, 0.6493], ["O", 0.0314, 0.3956, 0.7125], ["O", 0.6897, 0.3397, 0.7594], ["O", 0.9756, 0.6095, 0.2982], ["O", 0.377, 0.269, 0.4337], ["Ti", 0.6262, 0.2027, 0.5373], ["O", 0.3995, 0.52, 0.4277], ["Y", 0.5067, 0.7295, 0.7512], ["Y", 0.9148, 0.9849, 0.5791], ["O", 0.3262, 0.749, 0.7884], ["O", 0.4603, 0.8741, 0.7041], ["O", 0.1625, 0.3952, 0.5095], ["Ti", 0.3244, 0.3766, 0.366], ["O", 0.3859, 0.4539, 0.6176], ["O", 0.6206, 0.4766, 0.572], ["Ti", 0.5348, 0.4712, 0.8527], ["O", 0.0518, 0.9601, 0.433], ["O", 0.7874, 0.8733, 0.4046], ["Ti", 0.7451, 0.1976, 0.3468], ["O", 0.8019, 0.2937, 0.5667], ["O", 0.9523, 0.5216, 0.775], ["Y", 0.5975, 0.673, 0.3693], ["O", 0.0668, 0.5064, 0.5944], ["O", 0.1462, 0.4715, 0.8207], ["Y", 0.9492, 0.1423, 0.7078], ["Ti", 0.3236, 0.5783, 0.4812], ["Y", 0.8555, 0.5865, 0.5885], ["O", 0.1948, 0.2519, 0.7054], ["O", 0.7561, 0.3325, 0.2946], ["Ti", 0.4571, 0.3416, 0.6059], ["Y", 0.5345, 0.4549, 0.4844], ["Y", 0.5581, 0.6779, 0.5984], ["O", 0.4309, 0.0169, 0.8061], ["O", 0.8712, 0.729, 0.7139], ["O", 0.9707, 0.9748, 0.6641], ["O", 0.7956, 0.7458, 0.6071], ["O", 0.8277, 0.158, 0.4089], ["Ti", 0.4419, 0.9176, 0.363], ["O", 0.9268, 0.148, 0.5122], ["Ti", 0.3387, 0.9011, 0.7461], ["Y", 0.7073, 0.9791, 0.4653], ["O", 0.3171, 0.9011, 0.5696], ["Ti", 0.8496, 0.3767, 0.7154], ["O", 0.5702, 0.3108, 0.8548], ["O", 0.8769, 0.1445, 0.3086], ["O", 0.5061, 0.4491, 0.348], ["O", 0.3596, 0.3985, 0.8659], ["O", 0.049, 0.9064, 0.3321], ["Ti", 0.16, 0.8906, 0.3889], ["Ti", 0.8679, 0.7919, 0.454], ["O", 0.5895, 0.0438, 0.3226], ["O", 0.4618, 0.1033, 0.7134], ["O", 0.9482, 0.4358, 0.4835], ["O", 0.1103, 0.266, 0.4116], ["Ti", 0.9838, 0.3202, 0.5539], ["O", 0.6408, 0.6176, 0.8967], ["O", 0.5562, 0.5569, 0.7882], ["O", 0.7144, 0.6119, 0.432], ["Ti", 0.9437, 0.7523, 0.289], ["O", 0.7975, 0.8482, 0.5059], ["O", 0.4718, 0.7755, 0.3605], ["Y", 0.6627, 0.5144, 0.7207], ["Ti", 0.2049, 0.6992, 0.5911], ["O", 0.0221, 0.1634, 0.7905], ["O", 0.6003, 0.0251, 0.5311], ["O", 0.2991, 0.5373, 0.7325], ["Ti", 0.3801, 0.8863, 0.4963], ["Ti", 0.5109, 0.1928, 0.7807], ["O", 0.7028, 0.9199, 0.6248], ["O", 0.7508, 0.9174, 0.7336], ["O", 0.4891, 0.3408, 0.6787], ["O", 0.4504, 0.5741, 0.5253], ["O", 0.212, 0.1939, 0.3322], ["O", 0.7697, 0.6741, 0.3182], ["O", 0.773, 0.1899, 0.6941], ["O", 0.2218, 0.6759, 0.5179], ["Ti", 0.1611, 0.5744, 0.7676], ["Y", 0.1702, 0.1971, 0.4856], ["Y", 0.2021, 0.4438, 0.6523], ["O", 0.4637, 0.782, 0.4772], ["Ti", 0.786, 0.8303, 0.681], ["Ti", 0.055, 0.6382, 0.4673], ["O", 0.2881, 0.1378, 0.6284], ["O", 0.2666, 0.474, 0.3284], ["O", 0.0718, 0.7537, 0.6241], ["Y", 0.9848, 0.0664, 0.3649], ["O", 0.3973, 0.0732, 0.4968], ["O", 0.5169, 0.0028, 0.4292], ["O", 0.8152, 0.4756, 0.6679], ["O", 0.937, 0.4018, 0.3717], ["O", 0.1631, 0.5504, 0.4252], ["O", 0.5978, 0.6634, 0.6851], ["O", 0.957, 0.8166, 0.2224], ["O", 0.2461, 0.8093, 0.3433], ["O", 0.3352, 0.0457, 0.3815], ["O", 0.9881, 0.6808, 0.4055], ["Y", 0.7795, 0.4958, 0.361], ["O", 0.6213, 0.3079, 0.4813], ["O", 0.15, 0.7318, 0.7219], ["Ti", 0.0575, 0.8117, 0.6914], ["O", 0.1186, 0.018, 0.5426], ["H", 0.8392, 0.3832, 0.2731], ["H", 0.2602, 0.1433, 0.3237], ["H", 0.8589, 0.1264, 0.2716], ["H", 0.9831, 0.7862, 0.1909], ["H", 0.6026, 0.6502, 0.9239], ["H", 0.9136, 0.4772, 0.8082], ["H", 0.9599, 0.1252, 0.8197], ["H", 0.521, 0.248, 0.8837]]}, "structure_after_r2scan": {"lattice_angstrom": [[10.97, 0.0, 0.0], [-5.485, 9.5, 0.0], [0.0, 0.0, 25.433]], "sites_fractional": [["W", 0.1463, 0.6458, 0.0571], ["S", 0.8124, 0.3125, 0.9957], ["S", 0.8123, 0.312, 0.1192], ["W", 0.3122, 0.9789, 0.0571], ["S", 0.9786, 0.6454, 0.9957], ["S", 0.9793, 0.6455, 0.1186], ["W", 0.1458, 0.1458, 0.0574], ["S", 0.8127, 0.8131, 0.9956], ["S", 0.8111, 0.8125, 0.1185], ["W", 0.3119, 0.4785, 0.0573], ["S", 0.9793, 0.1461, 0.9956], ["S", 0.9788, 0.1456, 0.119], ["W", 0.479, 0.8128, 0.0573], ["S", 0.1457, 0.4789, 0.9954], ["S", 0.1458, 0.4792, 0.119], ["W", 0.4786, 0.3121, 0.0578], ["S", 0.1456, 0.9793, 0.9955], ["S", 0.1461, 0.9794, 0.1188], ["W", 0.6456, 0.6454, 0.0571], ["S", 0.3124, 0.3121, 0.9958], ["S", 0.3118, 0.3123, 0.1193], ["W", 0.8121, 0.9793, 0.0572], ["S", 0.4782, 0.6456, 0.9958], ["S", 0.479, 0.6457, 0.1188], ["W", 0.6457, 0.1458, 0.0574], ["S", 0.3123, 0.8124, 0.9954], ["S", 0.3124, 0.8126, 0.119], ["W", 0.8119, 0.4784, 0.0576], ["S", 0.4791, 0.1463, 0.9956], ["S", 0.4787, 0.145, 0.1191], ["W", 0.9789, 0.8128, 0.0572], ["S", 0.6451, 0.4773, 0.9962], ["S", 0.6457, 0.4794, 0.1194], ["W", 0.9791, 0.3127, 0.0573], ["S", 0.6455, 0.9794, 0.9955], ["S", 0.6456, 0.9792, 0.119], ["O", 0.6406, 0.2709, 0.3848], ["O", 0.2066, 0.9793, 0.7222], ["O", 0.3806, 0.245, 0.7748], ["Ti", 0.318, 0.1788, 0.7013], ["Y", 0.2486, 0.3539, 0.7914], ["Ti", 0.4816, 0.1774, 0.43], ["Ti", 0.0006, 0.354, 0.4308], ["O", 0.5276, 0.1832, 0.5963], ["O", 0.2255, 0.8338, 0.4513], ["Ti", 0.3, 0.0689, 0.5635], ["O", 0.3445, 0.6819, 0.622], ["O", 0.9499, 0.6876, 0.5085], ["O", 0.3649, 0.2685, 0.5407], ["Y", 0.1518, 0.5844, 0.3418], ["O", 0.0237, 0.2428, 0.6117], ["Y", 0.5958, 0.0472, 0.6504], ["O", 0.0373, 0.3989, 0.7144], ["O", 0.695, 0.3442, 0.76], ["O", 0.9766, 0.6134, 0.2996], ["O", 0.3808, 0.2736, 0.4346], ["Ti", 0.6347, 0.209, 0.5387], ["O", 0.4053, 0.5241, 0.4287], ["Y", 0.5123, 0.7328, 0.7515], ["Y", 0.9179, 0.9882, 0.58], ["O", 0.3328, 0.7518, 0.7894], ["O", 0.4666, 0.8781, 0.7051], ["O", 0.1697, 0.3989, 0.5114], ["Ti", 0.3296, 0.3799, 0.3673], ["O", 0.3915, 0.4579, 0.6187], ["O", 0.6267, 0.482, 0.5733], ["Ti", 0.5428, 0.4747, 0.8525], ["O", 0.0548, 0.9631, 0.4338], ["O", 0.7909, 0.8762, 0.4051], ["Ti", 0.7482, 0.2021, 0.3475], ["O", 0.8089, 0.3, 0.5683], ["O", 0.9578, 0.5264, 0.7758], ["Y", 0.6, 0.6763, 0.37], ["O", 0.0729, 0.5117, 0.595], ["O", 0.1526, 0.4746, 0.822], ["Y", 0.9552, 0.1468, 0.7101], ["Ti", 0.3293, 0.5831, 0.4825], ["Y", 0.8624, 0.5904, 0.5893], ["O", 0.2011, 0.2568, 0.7065], ["O", 0.76, 0.3362, 0.2947], ["Ti", 0.4626, 0.3459, 0.6068], ["Y", 0.5395, 0.4588, 0.4854], ["Y", 0.5659, 0.6809, 0.5995], ["O", 0.4354, 0.0195, 0.8072], ["O", 0.8779, 0.7349, 0.7153], ["O", 0.9742, 0.9816, 0.6648], ["O", 0.8032, 0.7507, 0.6081], ["O", 0.83, 0.1606, 0.4092], ["Ti", 0.4447, 0.9216, 0.3639], ["O", 0.9307, 0.1516, 0.5132], ["Ti", 0.345, 0.9049, 0.7472], ["Y", 0.7106, 0.9822, 0.4658], ["O", 0.3238, 0.9051, 0.5701], ["Ti", 0.8556, 0.38, 0.7167], ["O", 0.575, 0.3123, 0.855], ["O", 0.8786, 0.1451, 0.3094], ["O", 0.5111, 0.452, 0.3493], ["O", 0.3689, 0.4046, 0.8669], ["O", 0.0515, 0.9093, 0.3327], ["Ti", 0.162, 0.8919, 0.3893], ["Ti", 0.871, 0.7961, 0.4539], ["O", 0.5904, 0.0494, 0.3235], ["O", 0.4673, 0.107, 0.7145], ["O", 0.954, 0.4379, 0.4843], ["O", 0.1128, 0.2689, 0.4129], ["Ti", 0.9907, 0.3236, 0.5543], ["O", 0.6544, 0.6253, 0.8943], ["O", 0.5579, 0.5555, 0.7877], ["O", 0.7186, 0.6148, 0.4324], ["Ti", 0.9451, 0.7559, 0.2895], ["O", 0.8013, 0.8521, 0.5064], ["O", 0.4762, 0.7803, 0.3616], ["Y", 0.6702, 0.519, 0.7209], ["Ti", 0.2106, 0.7026, 0.5924], ["O", 0.0301, 0.1678, 0.7922], ["O", 0.6028, 0.0294, 0.5307], ["O", 0.3049, 0.5406, 0.7335], ["Ti", 0.3848, 0.8906, 0.4972], ["Ti", 0.5158, 0.1959, 0.7817], ["O", 0.7058, 0.9222, 0.6254], ["O", 0.7548, 0.9214, 0.7344], ["O", 0.4946, 0.344, 0.6797], ["O", 0.4572, 0.5796, 0.5261], ["O", 0.2148, 0.1966, 0.3338], ["O", 0.7722, 0.6783, 0.3193], ["O", 0.7784, 0.1933, 0.6956], ["O", 0.2281, 0.6805, 0.5187], ["Ti", 0.1669, 0.5772, 0.769], ["Y", 0.1753, 0.2001, 0.4863], ["Y", 0.2077, 0.4475, 0.6534], ["O", 0.4689, 0.7864, 0.4776], ["Ti", 0.7927, 0.8359, 0.682], ["Ti", 0.0616, 0.6428, 0.468], ["O", 0.2933, 0.14, 0.6296], ["O", 0.2713, 0.4781, 0.3305], ["O", 0.078, 0.7581, 0.6253], ["Y", 0.9881, 0.0701, 0.3656], ["O", 0.3968, 0.0761, 0.4968], ["O", 0.5186, 0.0059, 0.4303], ["O", 0.8231, 0.4805, 0.669], ["O", 0.9396, 0.4052, 0.3718], ["O", 0.1667, 0.5543, 0.4261], ["O", 0.6048, 0.6671, 0.6858], ["O", 0.9552, 0.8151, 0.2219], ["O", 0.2486, 0.8122, 0.3438], ["O", 0.3377, 0.0484, 0.3823], ["O", 0.9934, 0.6848, 0.4063], ["Y", 0.7811, 0.4995, 0.3611], ["O", 0.6237, 0.3097, 0.4825], ["O", 0.1588, 0.7346, 0.7224], ["Ti", 0.0639, 0.8128, 0.693], ["O", 0.1239, 0.0237, 0.5441], ["H", 0.8454, 0.3927, 0.2751], ["H", 0.262, 0.1445, 0.3257], ["H", 0.8646, 0.1315, 0.272], ["H", 0.9659, 0.7675, 0.1919], ["H", 0.6175, 0.6637, 0.9197], ["H", 0.9168, 0.4877, 0.8096], ["H", 0.9698, 0.1336, 0.8224], ["H", 0.5294, 0.2499, 0.8844]]}, "definitions": "The barrier for holes is the channel's valence edge less the insulator's, and that for electrons is the insulator's conduction edge less the channel's. By our own rule, the glass's valence edge passes over one filled level for every 20 anions, which in oxides usually puts it 0.2 to 0.7 eV under the highest, and with nitrogen can put it further. Its conduction edge passes over up to as many empty levels that are spread over fewer than ten atoms.", "run_times": ["r²SCAN and HSE06 on the channel in our DFT code, 2 runs (3 to 12 atoms): 22 to 28 s each on 16 vCPUs (AMD EPYC, Intel Xeon).", "melt, quench and vibrations of the glass with PET-MAD, 6 runs (98 atoms): 1,936 to 2,183 s each on 4 vCPUs (AMD EPYC).", "r²SCAN relaxation of the glass in our DFT code, 6 runs (98 atoms): 217 to 572 s each on 16 vCPUs (AMD EPYC, Intel Xeon).", "levels of the glass in our DFT code, once with HSE06 and twice with dielectric-dependent PBE0, 6 runs (98 atoms): 278 to 451 s each on 16 vCPUs (AMD EPYC).", "melt and quench of the film with PET-MAD, 16 runs (124 atoms): 1,839 to 3,782 s each on 4 vCPUs (AMD EPYC).", "relaxation of the sheet on the film with PET-MAD and D3, 16 runs (160 atoms): 332 to 733 s each on 4 vCPUs (AMD EPYC, Intel Xeon).", "r²SCAN+rVV10 relaxation of the stack in our DFT code, 16 runs (160 atoms): 65 to 120 s each on 16 vCPUs (AMD EPYC, Intel Xeon)."]}